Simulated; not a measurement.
{"formula": "Y2FeIrAl4", "space_group": "Amm2", "property": "relaxed structure and formation energy", "method": {"name": "r²SCAN", "program": "dft", "known_error": "On magnetic metals in our tests, it missed measured formation enthalpies by 0.08 eV per atom and volumes by 2% on average. Its competing phases and elements may have used any of our builds. Put on one zero, their energies agreed within 0.13 meV per atom in nine of ten, but about one magnetic run in fifty ended in another state."}, "notes": ["A learned potential took the relaxation's first steps, and DFT finished it. No distortion of lower symmetry was looked for, except any that an order of spins or orbitals brings, so the crystal may be unstable against one.", "The values with spin–orbit coupling rest on a further run, with no atom moved and the spins started along c. All the others leave it out.", "The hull is built from a list of measured and predicted phases of these elements, in the same method. Most of those were relaxed by a learned potential and then loosely by DFT, which in a few left the potential's cell as it was.", "In our tests the cohesive energies of 22 transition metals missed by 0.4 eV per atom on average, and a compound carries its elements' errors in proportion.", "The states at the Fermi level are averaged over about 0.1 eV.", "A label such as Y1 counts that element's sites, in the structure's order.", "Our list of phases has no other structure of this formula, so none was compared.", "r²SCAN puts the magnetic metals Cr, Fe and Co too low in energy beside many of their compounds, so one that has been made can seem unstable, most of all where that element is among its competing phases. In our tests, the formation energies of CoSb, Co₂P, Zr₂Co, HfCo₂, FeGe, FeSi and Cr₃Si lay about 0.1 to 0.2 eV per atom above measured ones, but those of Pt's alloys with Cr or Fe (CrPt₃, FePt, FePt₃ and Fe₃Pt) lay about as far below.", "A non-collinear magnetic order, of which none was calculated, may be lower.", "r²SCAN can give a metal moments that are too large, or that the real one lacks, and can choose the wrong order."], "structure": {"cell": {"a": 7.033, "b": 4.118, "c": 10.345}, "sites": [["Y", "2a", 0, 0, 0], ["Y", "2b", 0.5, 0, 0.1323], ["Fe", "2a", 0, 0, 0.2774], ["Ir", "2b", 0.5, 0, 0.8534], ["Al", "4c", 0.1933, 0, 0.7201], ["Al", "4c", 0.3039, 0, 0.4119]], "relaxed_in": "r²SCAN", "before_relaxation": {"source": "a calculated one from the Open Quantum Materials Database", "space_group": "Amm2", "cell": {"a": 7.107, "b": 4.106, "c": 10.214}, "sites": [["Y", "2a", 0, 0, 0], ["Y", "2b", 0.5, 0, 0.1277], ["Fe", "2a", 0, 0, 0.2775], ["Ir", "2b", 0.5, 0, 0.8475], ["Al", "4c", 0.1891, 0, 0.7168], ["Al", "4c", 0.2994, 0, 0.4051]]}}, "values": {"formation_energy_eV_per_atom": -0.623, "energy_above_hull_meV_per_atom": 87, "cohesive_energy_eV_per_atom": 4.92, "band_gap_eV": 0.0, "states_at_fermi_level_per_eV_per_atom": 0.6, "unenhanced_sommerfeld_coefficient_mJ_per_K2_per_mol_of_atoms": 1.42, "density_g_per_cm3": 5.92, "volume_Å3_per_atom": 18.73, "magnetic_order": "antiferromagnetic", "kind_of_order_is_decided_in_this_method": true, "net_moment_μB_per_formula_unit": 0.0, "formation_energy_with_spin_orbit_eV_per_atom": -0.621, "band_gap_with_spin_orbit_eV": 0.0, "states_at_fermi_level_with_spin_orbit_per_eV_per_atom": 0.6, "dimensions_of_bonding": 3, "is_polar": true, "nearest_neighbours_Å": {"Fe–Al": 2.54, "Ir–Al": 2.55, "Y–Fe": 2.87, "Y–Ir": 2.88}, "neighbours": {"Y1": "3 Fe (1 at 2.87 and 2 at 3.09 Å) and 10 Al (4 at 3.10, 2 at 3.20 and 4 at 3.36 Å)", "Y2": "3 Ir (1 at 2.88 and 2 at 3.08 Å) and 10 Al (4 at 3.12, 2 at 3.20 and 4 at 3.37 Å)", "Fe": "6 Al (4 at 2.54 and 2 at 2.55 Å) and 3 Y (1 at 2.87 and 2 at 3.09 Å)", "Ir": "6 Al (4 at 2.55 and 2 at 2.56 Å) and 3 Y (1 at 2.88 and 2 at 3.08 Å)", "Al1": "2 Fe at 2.54 Å, 1 Ir at 2.56 Å, 4 Al (1 at 2.72, 2 at 2.96 and 1 at 3.28 Å) and 5 Y (2 at 3.12, 1 at 3.20 and 2 at 3.36 Å)", "Al2": "1 Fe at 2.55 Å, 2 Ir at 2.55 Å, 4 Al (1 at 2.76, 2 at 2.96 and 1 at 3.28 Å) and 5 Y (2 at 3.10, 1 at 3.20 and 2 at 3.37 Å)"}, "shortest_distances_of_other_pairs_Å": {"Y–Y": 3.77}, "lowest_mixture_of_other_formulas": [{"formula": "Y2IrAl3", "space_group": "P6_3/mmc", "share_of_atoms": 0.562, "formation_energy_eV_per_atom": -0.832, "structure_is_from": "OQMD"}, {"formula": "Fe3Al", "space_group": "R-3m", "share_of_atoms": 0.167, "formation_energy_eV_per_atom": -0.188, "structure_is_from": "our own calculations"}, {"formula": "Y2Ir3Al9", "space_group": "Cmcm", "share_of_atoms": 0.146, "formation_energy_eV_per_atom": -0.941, "structure_is_from": "the Materials Project"}, {"formula": "YAl2", "space_group": "Fd-3m", "share_of_atoms": 0.125, "formation_energy_eV_per_atom": -0.581, "structure_is_from": "the Materials Project"}], "energy_above_that_mixture_meV_per_atom": 87}, "notes_on_the_results": {"notes": ["The formation energy is relative to hcp Y (ferromagnetic in r²SCAN, unlike the real metal; the moments lower that metal by about 40 meV per Y atom), ferromagnetic bcc Fe, fcc Ir and fcc Al."]}, "run_times": {"relaxation_and_ground_state": ["The learned potential PET-OMat, first guess at the structure, which DFT may not use (8 atoms): 7 s on 4 vCPUs (AMD EPYC).", "r²SCAN single point, 7 runs (8 atoms): from 15 s (72 k-points, spin-polarised) to 60 s (320 k-points, spin-polarised, light settings) on 4 vCPUs, summing to 3.4 min.", "r²SCAN single point, 10 runs (spin-polarised): from 11 s (16 atoms, 160 k-points, light settings) to 25 s (16 atoms, 288 k-points) on 16 vCPUs (AMD EPYC), summing to 2.8 min.", "r²SCAN relaxation, 4 runs (spin-polarised): from 14 s (8 atoms, 300 k-points, 6 steps) to 40 s (16 atoms, 180 k-points, 6 steps) on 16 vCPUs (AMD EPYC), summing to 1.8 min.", "r²SCAN single point with band energies (16 atoms, 288 k-points, bands at 147 k-points, spin-polarised): 58 s on 16 vCPUs (AMD EPYC).", "r²SCAN single point with density of states (16 atoms, 96 k-points, 768-point k-mesh for the density of states, spin-polarised): 28 s on 16 vCPUs (AMD EPYC).", "r²SCAN+SOC single point with density of states (16 atoms, 96 k-points, 768-point k-mesh for the density of states): 55 s on 16 vCPUs (AMD EPYC).", "Together these used 2.1 vCPU-hours."]}}